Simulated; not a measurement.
{"formula": "SrPdF4", "space_group": "I4/mcm", "property": "refractive index and optical absorption", "method": {"name": "r²SCAN by independent particles, moved to HSE06's gap, without excitons, local fields, phonons or spin–orbit coupling", "program": "dft", "known_error": "In our tests on 54 crystals with direct gaps over 1.2 eV, it missed the refractive index measured below the gap by 3% on average, while Abbe numbers were about a quarter too high, and absorption near the edge was often only half the measured."}, "notes": ["If this gap lies between the filled and the empty d levels of Pd, excitations within that shell can absorb light far below it.", "The onsets share the error of HSE06's gap. We have no test on such crystals, and in our tests on nine compounds of Pd, Pt or Ir without moments, none an oxide, fluoride or chloride, HSE06 missed the measured gap by 0.3 eV on average, either way.", "Coordinates of k are in the reciprocal axes of the conventional cell.", "The remaining notes are on the crystal's structure and ground state.", "In our tests on compounds of Rh, Ir, Pd, Pt or Au with oxygen or a halogen, the gap in r²SCAN was typically 30 to 50% narrower than HSE06's, which may itself be too wide."], "caution": "Some of these results are doubtful; see the notes after them.", "structure": {"cell": {"a": 5.827, "c": 10.678}, "sites": [["Sr", "4a", 0, 0, 0.25], ["Pd", "4d", 0, 0.5, 0], ["F", "16l", 0.1698, 0.6698, 0.1319]], "relaxed_in": "r²SCAN", "starting_structure": "a calculated one from the Materials Project"}, "values": {"refractive_index_at_long_wavelengths": 1.6, "electronic_permittivity": 2.55, "refractive_index_at_589_nm": 1.61, "refractive_index_at_589_nm_by_polarisation": {"across c": 1.6, "along c": 1.65}, "birefringence_at_long_wavelengths": 0.044, "birefringence_at_589_nm": 0.048, "abbe_number": 49, "onset_of_direct_absorption_at_1_per_μm_eV": 3.91, "onset_above_band_gap_eV": 0.3, "onset_of_direct_absorption_at_10_per_μm_eV": 7.15, "direct_absorption_at_589_nm_per_μm": 0, "efficiency_of_an_ideal_solar_cell_0.5_μm_thick_by_direct_absorption_percent": 0.2}, "ground_state": {"method": "r²SCAN", "program": "dft", "energy_above_hull_meV_per_atom": 0, "magnetic_order": "none"}, "notes_on_the_results": {"notes": ["Every transition is moved up by 1.93 eV, which makes the least direct gap 3.62 eV, as in HSE06. That is also its band gap, to within 0.02 eV.", "The transition across r²SCAN's least direct gap, at the zone-boundary point k = (0.5, 0.5, 0), is forbidden or nearly so: its Kane energy 2|p|²/m is under 0.01 eV. No transition at that point up to 3.0 eV higher has a mean Kane energy of 1 eV.", "Some polarisation reaches 1 per μm at 3.84 eV, and at 3.94 eV all of them do, a spread of 0.10 eV. By axis, it is first reached at 3.94 eV across c and 3.84 eV along c.", "Up to 11 eV, the mean ε₂, smoothed, has peaks of 0.23 at 4.4 eV and 4.7 at 8.2 eV.", "The shift exceeds the gap that it corrects, so the strength of the absorption near the edge is uncertain."]}, "run_times": {"this_property": ["HSE06 single point with band energies (12 atoms, 75 k-points, bands at 2 k-points): 34 s on 16 vCPUs (AMD EPYC).", "r²SCAN single point with independent-particle optics, 2 runs (12 atoms, 5×5×5 k-mesh): 7 s (1 k-point for the optics, 38 empty bands) and 73 s (59 empty bands) on 4 vCPUs (AMD EPYC).", "Together these used 14 vCPU-minutes."]}}